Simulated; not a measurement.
{"formula": "GdYPBr2", "space_group": "P3m1", "property": "Bader charges", "method": {"name": "r²SCAN+rVV10, with Bader's analysis of the density", "program": "our DFT code", "known_error": "In our tests on over 100 crystals, our DFT code's and VASP's mean charges of an element differed by 0.01 e in the median, and by about 0.3 e at most, in perchlorates, where our DFT code's match a calculation with all the electrons."}, "notes": ["A Bader charge is not an oxidation state: in a salt it's usually smaller, and in an alloy it also counts how the atoms share the space.", "Our own script averages the atoms' charges, and gives any maximum of the density on a bond between two like atoms of a non-metal or metalloid to those atoms.", "Electrons between the atoms, as in an electride, count as an atom's unless the density has a maximum there.", "The remaining notes are on the crystal's structure and ground state.", "Without a U, r²SCAN+rVV10 can turn an insulating oxide or halide with moments into a metal."], "caution": "The crystal's structure or ground state is in some doubt; see the notes after the results.", "structure": {"cell": {"a": 4.005, "c": 9.841}, "sites": [["Gd", "1a", 0, 0, 0], ["Y", "1b", "1/3", "2/3", 0.3117], ["P", "1c", "2/3", "1/3", 0.1582], ["Br", "1a", 0, 0, 0.4946], ["Br", "1b", "1/3", "2/3", 0.814]], "relaxed_in": "r²SCAN+rVV10", "starting_structure": "a calculated one from the Open Quantum Materials Database"}, "values": {"mean_charges_e": {"Gd": 1.69, "Y": 1.82, "P": -2.01, "Br": -0.75}, "mean_basin_volumes_Å3": {"Gd": 17.7, "Y": 15.4, "P": 29.7, "Br": 36.7}}, "ground_state": {"method": "r²SCAN+rVV10", "program": "our DFT code", "energy_above_hull_meV_per_atom": 0, "magnetic_order": "antiferromagnetic"}, "notes_on_the_results": {"notes": ["The remaining notes are on the crystal's structure and ground state.", "The crystal's relaxation moved far from the starting structure.", "A non-collinear magnetic order, of which none was calculated, is likely to be lower.", "r²SCAN+rVV10 can choose the wrong magnetic order in a metal."]}, "run_times": {"this_property": ["Our DFT code, r²SCAN+rVV10 single point with Bader charges (20 atoms, 144 k-points, spin-polarised): 2.5 min on 16 vCPUs (Intel Xeon)."]}}